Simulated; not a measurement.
{"material": "amorphous SnO₂ on 4H-SiC", "family": "amorphous insulators on GaN and silicon carbide", "design": {"channel": "4H-SiC", "host": "Sn", "guest": null, "share": 0.4, "nitrogen": 0}, "what": "one periodic stack of amorphous SnO₂ and 4H-SiC(0001), with two interfaces", "formula": "Sn34C120H24O80Si120", "method": "Quenched from the melt with the learned potential PET-MAD, and partly relaxed in r²SCAN with the channel's inner planes held. The barriers use this stack's line-up, HSE06 edges for the channel, and dielectric-dependent PBE0 edges for the vibrating glass. The channel is two mirrored halves, whose backs are capped with hydrogen and face each other across a gap.", "check_against_measurements": {"summary": "Barriers for holes were compared with 18 photoemission values from three groups, mostly of simple oxides on GaN. A change of insulator within one group's values was 0.63 eV off, against 1.03 eV for predicting no change, but among the metal oxides alone it was hardly better than predicting no change. Barriers for electrons failed the same check (1.6 eV off, no better than no change), and oxynitrides, the interface's own dipole and the other properties are unchecked.", "properties": {"barrier for holes": {"bar": "missed, with an error in a change of 0.63 eV, where 0.5 was allowed and predicting no change gives 1.03", "least_change_taken_as_resolved": "0.65 eV"}}, "failed": {"barrier for electrons": "an error in a change of 1.63 eV, against a bar of 0.50 and 1.60 for predicting no change"}}, "known_limit": "Against 12 measured cases on GaN and SiC, ten of this method's conduction edges were within about 0.8 eV, as often high as low. MgO's was about 3 eV too low, and that of an oxide of Al and Ti 1.5 eV too high. So a change in the barrier for electrons between insulators was no better than predicting none.", "caveats": ["By our own rule, a cell is partly crystallised if its cations' strongest Bragg peak is over half a perfect crystal's. Glassy ones have 0.15 to 0.4 of it, and some lie between.", "The hybrid's gaps of these glasses can miss those of real films by about 2 eV either way. Silica's is 9.9 eV against a measured 8.9 (Afanas'ev and Stesmans, 2000), and MgO's barriers on GaN are 2.3 eV for holes and 0.1 for electrons, against a measured 1.2 and 2.8 (Supardan and colleagues, 2019)."], "quench_ps": 13.8, "partly_crystallised": false, "strongest_bragg_peak_of_the_cations": 0.365, "barriers_ev": {"electrons": -2.228, "holes": 1.979}, "r2scan_gap_at_one_k_point_ev": 1.166, "largest_force_left_ev_angstrom": 0.04, "structure_from_learned_potential": {"lattice_angstrom": [[9.228, 5.328, 0.0], [-9.228, 5.328, 0.0], [0.0, 0.0, 45.922]], "sites_fractional": [["Si", 0.0007, 0.5033, 0.5976], ["Si", 0.1679, 0.8382, 0.5975], ["Si", 0.997, 0.0014, 0.5969], ["Si", 0.163, 0.3366, 0.597], ["Si", 0.3318, 0.6705, 0.5964], ["Si", 0.3316, 0.1719, 0.597], ["Si", 0.4982, 0.5024, 0.5963], ["Si", 0.6641, 0.836, 0.5958], ["Si", 0.4985, 0.0064, 0.5978], ["Si", 0.6671, 0.3404, 0.5979], ["Si", 0.8334, 0.6708, 0.5974], ["Si", 0.8287, 0.1683, 0.5975], ["C", 0.1665, 0.6703, 0.5831], ["C", 0.3331, 0.0048, 0.5834], ["C", 0.1637, 0.1696, 0.5833], ["C", 0.332, 0.5031, 0.5831], ["C", 0.4985, 0.8381, 0.5833], ["C", 0.5, 0.3376, 0.583], ["C", 0.6657, 0.6691, 0.5831], ["C", 0.8306, 0.0021, 0.5829], ["C", 0.6642, 0.1713, 0.5837], ["C", 0.8343, 0.5048, 0.5837], ["C", 0.9997, 0.8352, 0.5834], ["C", 0.9968, 0.3346, 0.5834], ["Si", 0.1665, 0.6672, 0.5422], ["Si", 0.3335, 0.0008, 0.5423], ["Si", 0.166, 0.1671, 0.5423], ["Si", 0.333, 0.5003, 0.542], ["Si", 0.4996, 0.8344, 0.5421], ["Si", 0.5002, 0.334, 0.5421], ["Si", 0.6666, 0.6668, 0.542], ["Si", 0.8329, 0.0005, 0.5421], ["Si", 0.666, 0.1675, 0.5425], ["Si", 0.8336, 0.5009, 0.5425], ["Si", 0.9999, 0.8333, 0.5423], ["Si", 0.9993, 0.3333, 0.5424], ["C", 0.1667, 0.5, 0.5283], ["C", 0.3333, 0.8333, 0.5283], ["C", 0.1667, 1.0, 0.5283], ["C", 0.3333, 0.3333, 0.5283], ["C", 0.5, 0.6667, 0.5283], ["C", 0.5, 0.1667, 0.5283], ["C", 0.6667, 0.5, 0.5283], ["C", 0.8333, 0.8333, 0.5283], ["C", 0.6667, 1.0, 0.5283], ["C", 0.8333, 0.3333, 0.5283], ["C", 0.0, 0.6667, 0.5283], ["C", 0.0, 0.1667, 0.5283], ["Si", 0.1667, 0.5, 0.4871], ["Si", 0.3333, 0.8333, 0.4871], ["Si", 0.1667, 1.0, 0.4871], ["Si", 0.3333, 0.3333, 0.4871], ["Si", 0.5, 0.6667, 0.4871], ["Si", 0.5, 0.1667, 0.4871], ["Si", 0.6667, 0.5, 0.4871], ["Si", 0.8333, 0.8333, 0.4871], ["Si", 0.6667, 1.0, 0.4871], ["Si", 0.8333, 0.3333, 0.4871], ["Si", 0.0, 0.6667, 0.4871], ["Si", 0.0, 0.1667, 0.4871], ["C", 0.1667, 0.6667, 0.4734], ["C", 0.3333, 0.0, 0.4734], ["C", 0.1667, 0.1667, 0.4734], ["C", 0.3333, 0.5, 0.4734], ["C", 0.5, 0.8333, 0.4734], ["C", 0.5, 0.3333, 0.4734], ["C", 0.6667, 0.6667, 0.4734], ["C", 0.8333, 0.0, 0.4734], ["C", 0.6667, 0.1667, 0.4734], ["C", 0.8333, 0.5, 0.4734], ["C", 0.0, 0.8333, 0.4734], ["C", 0.0, 0.3333, 0.4734], ["Si", 0.1667, 0.6667, 0.4323], ["Si", 0.3333, 0.0, 0.4323], ["Si", 0.1667, 0.1667, 0.4323], ["Si", 0.3333, 0.5, 0.4323], ["Si", 0.5, 0.8333, 0.4323], ["Si", 0.5, 0.3333, 0.4323], ["Si", 0.6667, 0.6667, 0.4323], ["Si", 0.8333, 0.0, 0.4323], ["Si", 0.6667, 0.1667, 0.4323], ["Si", 0.8333, 0.5, 0.4323], ["Si", 0.0, 0.8333, 0.4323], ["Si", 0.0, 0.3333, 0.4323], ["C", 1.0, 0.5, 0.4187], ["C", 0.1667, 0.8333, 0.4187], ["C", 0.0, 0.0, 0.4187], ["C", 0.1667, 0.3333, 0.4187], ["C", 0.3333, 0.6667, 0.4187], ["C", 0.3333, 0.1667, 0.4187], ["C", 0.5, 0.5, 0.4187], ["C", 0.6667, 0.8333, 0.4187], ["C", 0.5, 1.0, 0.4187], ["C", 0.6667, 0.3333, 0.4187], ["C", 0.8333, 0.6667, 0.4187], ["C", 0.8333, 0.1667, 0.4187], ["Si", 1.0, 0.5, 0.3774], ["Si", 0.1667, 0.8333, 0.3774], ["Si", 0.0, 0.0, 0.3774], ["Si", 0.1667, 0.3333, 0.3774], ["Si", 0.3333, 0.6667, 0.3774], ["Si", 0.3333, 0.1667, 0.3774], ["Si", 0.5, 0.5, 0.3774], ["Si", 0.6667, 0.8333, 0.3774], ["Si", 0.5, 1.0, 0.3774], ["Si", 0.6667, 0.3333, 0.3774], ["Si", 0.8333, 0.6667, 0.3774], ["Si", 0.8333, 0.1667, 0.3774], ["C", 0.1667, 0.6667, 0.3637], ["C", 0.3333, 0.0, 0.3637], ["C", 0.1667, 0.1667, 0.3637], ["C", 0.3333, 0.5, 0.3637], ["C", 0.5, 0.8333, 0.3637], ["C", 0.5, 0.3333, 0.3637], ["C", 0.6667, 0.6667, 0.3637], ["C", 0.8333, 0.0, 0.3637], ["C", 0.6667, 0.1667, 0.3637], ["C", 0.8333, 0.5, 0.3637], ["C", 0.0, 0.8333, 0.3637], ["C", 0.0, 0.3333, 0.3637], ["H", 0.1667, 0.6667, 0.3404], ["H", 0.3333, 0.0, 0.3404], ["H", 0.1667, 0.1667, 0.3404], ["H", 0.3333, 0.5, 0.3404], ["H", 0.5, 0.8333, 0.3404], ["H", 0.5, 0.3333, 0.3404], ["H", 0.6667, 0.6667, 0.3404], ["H", 0.8333, 0.0, 0.3404], ["H", 0.6667, 0.1667, 0.3404], ["H", 0.8333, 0.5, 0.3404], ["H", 0.0, 0.8333, 0.3404], ["H", 0.0, 0.3333, 0.3404], ["Si", 0.9967, 0.4971, 0.9996], ["Si", 0.1664, 0.8328, 0.9987], ["Si", 0.9981, 0.9945, 0.9977], ["Si", 0.1662, 0.3338, 0.0014], ["Si", 0.3324, 0.6645, 0.9996], ["Si", 0.3312, 0.1638, 0.9987], ["Si", 0.4955, 0.4971, 0.0002], ["Si", 0.6662, 0.8306, 0.0008], ["Si", 0.4978, 0.0005, 0.0003], ["Si", 0.6656, 0.3325, 0.9999], ["Si", 0.8315, 0.6633, 0.0006], ["Si", 0.8356, 0.1661, 0.9975], ["C", 0.1662, 0.6657, 0.0127], ["C", 0.3316, 0.9982, 0.0137], ["C", 0.164, 0.1632, 0.0129], ["C", 0.3335, 0.5008, 0.0146], ["C", 0.4992, 0.8331, 0.0133], ["C", 0.4976, 0.3317, 0.0133], ["C", 0.665, 0.6635, 0.0137], ["C", 0.8333, 0.9987, 0.0127], ["C", 0.6673, 0.1652, 0.0128], ["C", 0.8315, 0.4987, 0.0142], ["C", 0.999, 0.83, 0.0132], ["C", 0.9975, 0.3313, 0.0138], ["Si", 0.1666, 0.6666, 0.0542], ["Si", 0.3328, 0.9997, 0.0546], ["Si", 0.1659, 0.1654, 0.0541], ["Si", 0.3334, 0.5003, 0.0551], ["Si", 0.4997, 0.8335, 0.0547], ["Si", 0.4993, 0.3329, 0.0544], ["Si", 0.6665, 0.6659, 0.0549], ["Si", 0.834, 0.0005, 0.0541], ["Si", 0.6672, 0.1665, 0.0542], ["Si", 0.8332, 0.4999, 0.0549], ["Si", 0.0001, 0.8329, 0.0544], ["Si", 0.9989, 0.3326, 0.0545], ["C", 0.1667, 0.5, 0.0684], ["C", 0.3333, 0.8333, 0.0684], ["C", 0.1667, 1.0, 0.0684], ["C", 0.3333, 0.3333, 0.0684], ["C", 0.5, 0.6667, 0.0684], ["C", 0.5, 0.1667, 0.0684], ["C", 0.6667, 0.5, 0.0684], ["C", 0.8333, 0.8333, 0.0684], ["C", 0.6667, 1.0, 0.0684], ["C", 0.8333, 0.3333, 0.0684], ["C", 0.0, 0.6667, 0.0684], ["C", 0.0, 0.1667, 0.0684], ["Si", 0.1667, 0.5, 0.1097], ["Si", 0.3333, 0.8333, 0.1097], ["Si", 0.1667, 1.0, 0.1097], ["Si", 0.3333, 0.3333, 0.1097], ["Si", 0.5, 0.6667, 0.1097], ["Si", 0.5, 0.1667, 0.1097], ["Si", 0.6667, 0.5, 0.1097], ["Si", 0.8333, 0.8333, 0.1097], ["Si", 0.6667, 1.0, 0.1097], ["Si", 0.8333, 0.3333, 0.1097], ["Si", 0.0, 0.6667, 0.1097], ["Si", 0.0, 0.1667, 0.1097], ["C", 0.1667, 0.6667, 0.1234], ["C", 0.3333, 0.0, 0.1234], ["C", 0.1667, 0.1667, 0.1234], ["C", 0.3333, 0.5, 0.1234], ["C", 0.5, 0.8333, 0.1234], ["C", 0.5, 0.3333, 0.1234], ["C", 0.6667, 0.6667, 0.1234], ["C", 0.8333, 0.0, 0.1234], ["C", 0.6667, 0.1667, 0.1234], ["C", 0.8333, 0.5, 0.1234], ["C", 0.0, 0.8333, 0.1234], ["C", 0.0, 0.3333, 0.1234], ["Si", 0.1667, 0.6667, 0.1645], ["Si", 0.3333, 0.0, 0.1645], ["Si", 0.1667, 0.1667, 0.1645], ["Si", 0.3333, 0.5, 0.1645], ["Si", 0.5, 0.8333, 0.1645], ["Si", 0.5, 0.3333, 0.1645], ["Si", 0.6667, 0.6667, 0.1645], ["Si", 0.8333, 0.0, 0.1645], ["Si", 0.6667, 0.1667, 0.1645], ["Si", 0.8333, 0.5, 0.1645], ["Si", 0.0, 0.8333, 0.1645], ["Si", 0.0, 0.3333, 0.1645], ["C", 1.0, 0.5, 0.1781], ["C", 0.1667, 0.8333, 0.1781], ["C", 0.0, 0.0, 0.1781], ["C", 0.1667, 0.3333, 0.1781], ["C", 0.3333, 0.6667, 0.1781], ["C", 0.3333, 0.1667, 0.1781], ["C", 0.5, 0.5, 0.1781], ["C", 0.6667, 0.8333, 0.1781], ["C", 0.5, 1.0, 0.1781], ["C", 0.6667, 0.3333, 0.1781], ["C", 0.8333, 0.6667, 0.1781], ["C", 0.8333, 0.1667, 0.1781], ["Si", 1.0, 0.5, 0.2193], ["Si", 0.1667, 0.8333, 0.2193], ["Si", 0.0, 0.0, 0.2193], ["Si", 0.1667, 0.3333, 0.2193], ["Si", 0.3333, 0.6667, 0.2193], ["Si", 0.3333, 0.1667, 0.2193], ["Si", 0.5, 0.5, 0.2193], ["Si", 0.6667, 0.8333, 0.2193], ["Si", 0.5, 1.0, 0.2193], ["Si", 0.6667, 0.3333, 0.2193], ["Si", 0.8333, 0.6667, 0.2193], ["Si", 0.8333, 0.1667, 0.2193], ["C", 0.1667, 0.6667, 0.233], ["C", 0.3333, 0.0, 0.233], ["C", 0.1667, 0.1667, 0.233], ["C", 0.3333, 0.5, 0.233], ["C", 0.5, 0.8333, 0.233], ["C", 0.5, 0.3333, 0.233], ["C", 0.6667, 0.6667, 0.233], ["C", 0.8333, 0.0, 0.233], ["C", 0.6667, 0.1667, 0.233], ["C", 0.8333, 0.5, 0.233], ["C", 0.0, 0.8333, 0.233], ["C", 0.0, 0.3333, 0.233], ["H", 0.1667, 0.6667, 0.2563], ["H", 0.3333, 0.0, 0.2563], ["H", 0.1667, 0.1667, 0.2563], ["H", 0.3333, 0.5, 0.2563], ["H", 0.5, 0.8333, 0.2563], ["H", 0.5, 0.3333, 0.2563], ["H", 0.6667, 0.6667, 0.2563], ["H", 0.8333, 0.0, 0.2563], ["H", 0.6667, 0.1667, 0.2563], ["H", 0.8333, 0.5, 0.2563], ["H", 0.0, 0.8333, 0.2563], ["H", 0.0, 0.3333, 0.2563], ["O", 0.5594, 0.3335, 0.7946], ["Sn", 0.3426, 0.0305, 0.9326], ["O", 0.1637, 0.9716, 0.9107], ["O", 0.7512, 0.2633, 0.8116], ["Sn", 0.8922, 0.1751, 0.9197], ["O", 0.985, 0.4955, 0.9648], ["O", 0.3342, 0.1578, 0.964], ["Sn", 0.9465, 0.2814, 0.8163], ["O", 0.6583, 0.8317, 0.632], ["O", 0.1747, 0.8463, 0.6326], ["O", 0.4939, 0.3501, 0.6814], ["O", 0.7902, 0.9833, 0.6831], ["Sn", 0.1343, 0.561, 0.7636], ["O", 0.8731, 0.8158, 0.858], ["Sn", 0.351, 0.7237, 0.8779], ["O", 0.8248, 0.5302, 0.6925], ["O", 0.8227, 0.2449, 0.7533], ["Sn", 0.8984, 0.7734, 0.8185], ["O", 0.8644, 0.5847, 0.8065], ["O", 0.0072, 0.5072, 0.6325], ["O", 0.878, 0.3517, 0.9101], ["O", 0.3716, 0.4088, 0.9034], ["Sn", 0.4984, 0.3371, 0.886], ["Sn", 0.7687, 0.8953, 0.8801], ["O", 0.7032, 0.741, 0.8053], ["O", 0.6615, 0.4849, 0.9147], ["O", 0.2055, 0.5495, 0.9028], ["Sn", 0.8358, 0.3534, 0.7157], ["O", 0.6718, 0.3544, 0.6331], ["O", 0.4892, 0.8592, 0.6782], ["O", 0.3192, 0.5026, 0.6773], ["Sn", 0.2868, 0.4779, 0.9359], ["O", 0.8232, 0.7541, 0.7478], ["O", 0.4367, 0.5855, 0.7889], ["O", 0.9826, 0.8565, 0.6898], ["O", 0.4542, 0.0724, 0.7523], ["Sn", 0.4812, 0.1987, 0.7121], ["O", 0.9155, 0.0996, 0.8802], ["O", 0.0296, 0.9178, 0.7898], ["O", 0.5134, 0.524, 0.7375], ["O", 0.8234, 0.6755, 0.6337], ["Sn", 0.5229, 0.8565, 0.9392], ["O", 0.0281, 0.3624, 0.8564], ["O", 0.2048, 0.4549, 0.7412], ["O", 0.1289, 0.8856, 0.7354], ["O", 0.9709, 0.6395, 0.9159], ["O", 0.6545, 0.8126, 0.965], ["Sn", 0.5159, 0.6291, 0.8298], ["Sn", 0.1947, 0.3488, 0.8746], ["O", 0.1398, 0.1784, 0.6803], ["Sn", 0.8457, 0.8636, 0.6603], ["O", 0.3199, 0.0202, 0.8101], ["Sn", 0.8981, 0.9913, 0.769], ["Sn", 0.0131, 0.5333, 0.8813], ["O", 0.1698, 0.352, 0.6327], ["O", 0.4968, 0.5048, 0.6329], ["O", 0.1716, 0.3463, 0.9668], ["O", 0.4952, 0.1835, 0.9098], ["Sn", 0.6789, 0.5005, 0.6611], ["O", 0.8176, 0.1639, 0.6325], ["Sn", 0.3714, 0.2182, 0.8203], ["Sn", 0.4903, 0.6827, 0.661], ["O", 0.8246, 0.4735, 0.8648], ["Sn", 0.6434, 0.2255, 0.7717], ["O", 0.1717, 0.7071, 0.8614], ["Sn", 0.675, 0.0544, 0.6637], ["Sn", 0.0035, 0.8318, 0.9343], ["O", 0.3329, 0.1829, 0.6318], ["Sn", 0.8208, 0.4598, 0.9375], ["Sn", 0.2473, 0.9387, 0.7719], ["O", 0.2604, 0.2731, 0.7937], ["O", 0.6535, 0.1863, 0.6919], ["O", 0.3187, 0.0294, 0.6901], ["O", 0.2877, 0.2431, 0.8579], ["O", 0.9738, 0.5514, 0.7388], ["O", 0.8122, 0.8015, 0.9152], ["O", 0.4858, 0.9927, 0.9638], ["O", 0.9885, 0.9941, 0.6318], ["O", 0.1771, 0.6838, 0.6841], ["Sn", 0.7092, 0.4206, 0.8297], ["O", 0.5814, 0.5038, 0.8487], ["O", 0.4859, 0.5037, 0.9641], ["Sn", 0.3086, 0.8698, 0.6645], ["O", 0.3433, 0.6674, 0.9635], ["O", 0.6636, 0.675, 0.6774], ["O", 0.6538, 0.345, 0.7355], ["O", 0.4943, 0.6769, 0.9174], ["O", 0.8223, 0.6574, 0.9635], ["Sn", 0.125, 0.4951, 0.6648], ["O", 0.9731, 0.3462, 0.6888], ["O", 0.0283, 0.1072, 0.7391], ["O", 0.3314, 0.5497, 0.853], ["O", 0.1084, 0.2853, 0.9149], ["O", 0.318, 0.215, 0.7324], ["O", 0.1684, 0.8444, 0.9629], ["O", 0.2543, 0.7604, 0.7748], ["O", 0.5658, 0.8017, 0.8593], ["O", 0.3862, 0.8684, 0.911], ["O", 0.0848, 0.4657, 0.8006], ["Sn", 0.1332, 0.0528, 0.711], ["O", 0.3341, 0.6752, 0.6324], ["Sn", 0.646, 0.6392, 0.9365], ["Sn", 0.3097, 0.3149, 0.6592], ["Sn", 0.9345, 0.7022, 0.7209], ["O", 0.9872, 0.9728, 0.9628], ["O", 0.912, 0.0908, 0.807], ["O", 0.6879, 0.9045, 0.7601], ["O", 0.4973, 0.0083, 0.6341], ["Sn", 0.619, 0.6952, 0.7621], ["O", 0.5323, 0.2463, 0.8498], ["Sn", 0.3308, 0.3866, 0.7575], ["O", 0.6661, 0.3357, 0.9649], ["O", 0.6955, 0.984, 0.9138], ["O", 0.8365, 0.1634, 0.9622]]}, "structure_after_r2scan": {"lattice_angstrom": [[9.228, 5.328, 0.0], [-9.228, 5.328, 0.0], [0.0, 0.0, 45.922]], "sites_fractional": [["Si", 0.002, 0.5028, 0.5975], ["Si", 0.1694, 0.8378, 0.5974], ["Si", 0.9993, 0.0013, 0.5969], ["Si", 0.1648, 0.3362, 0.5969], ["Si", 0.3331, 0.6699, 0.5961], ["Si", 0.3335, 0.1712, 0.5969], ["Si", 0.5, 0.5019, 0.5959], ["Si", 0.6664, 0.836, 0.5956], ["Si", 0.5002, 0.0054, 0.5974], ["Si", 0.6688, 0.3395, 0.5976], ["Si", 0.8359, 0.6707, 0.597], ["Si", 0.831, 0.1681, 0.5973], ["C", 0.1676, 0.6698, 0.5832], ["C", 0.3346, 0.0043, 0.5835], ["C", 0.1656, 0.1694, 0.5835], ["C", 0.3336, 0.5027, 0.5832], ["C", 0.5001, 0.8373, 0.5834], ["C", 0.5013, 0.3369, 0.583], ["C", 0.6674, 0.6689, 0.5833], ["C", 0.8327, 0.002, 0.583], ["C", 0.6659, 0.1707, 0.5838], ["C", 0.8356, 0.5043, 0.5837], ["C", 0.0015, 0.8355, 0.5835], ["C", 0.9987, 0.3345, 0.5835], ["Si", 0.1667, 0.6671, 0.5421], ["Si", 0.3337, 0.0008, 0.5422], ["Si", 0.1661, 0.167, 0.5422], ["Si", 0.3332, 0.5002, 0.5419], ["Si", 0.4999, 0.8342, 0.542], ["Si", 0.5003, 0.3338, 0.542], ["Si", 0.6669, 0.6668, 0.5419], ["Si", 0.8333, 0.0004, 0.542], ["Si", 0.6662, 0.1674, 0.5424], ["Si", 0.834, 0.5008, 0.5423], ["Si", 0.0003, 0.8333, 0.5422], ["Si", 0.9996, 0.3331, 0.5423], ["C", 0.1667, 0.5, 0.5283], ["C", 0.3333, 0.8333, 0.5283], ["C", 0.1667, 1.0, 0.5283], ["C", 0.3333, 0.3333, 0.5283], ["C", 0.5, 0.6667, 0.5283], ["C", 0.5, 0.1667, 0.5283], ["C", 0.6667, 0.5, 0.5283], ["C", 0.8333, 0.8333, 0.5283], ["C", 0.6667, 1.0, 0.5283], ["C", 0.8333, 0.3333, 0.5283], ["C", 0.0, 0.6667, 0.5283], ["C", 0.0, 0.1667, 0.5283], ["Si", 0.1667, 0.5, 0.4871], ["Si", 0.3333, 0.8333, 0.4871], ["Si", 0.1667, 1.0, 0.4871], ["Si", 0.3333, 0.3333, 0.4871], ["Si", 0.5, 0.6667, 0.4871], ["Si", 0.5, 0.1667, 0.4871], ["Si", 0.6667, 0.5, 0.4871], ["Si", 0.8333, 0.8333, 0.4871], ["Si", 0.6667, 1.0, 0.4871], ["Si", 0.8333, 0.3333, 0.4871], ["Si", 0.0, 0.6667, 0.4871], ["Si", 0.0, 0.1667, 0.4871], ["C", 0.1667, 0.6667, 0.4734], ["C", 0.3333, 0.0, 0.4734], ["C", 0.1667, 0.1667, 0.4734], ["C", 0.3333, 0.5, 0.4734], ["C", 0.5, 0.8333, 0.4734], ["C", 0.5, 0.3333, 0.4734], ["C", 0.6667, 0.6667, 0.4734], ["C", 0.8333, 0.0, 0.4734], ["C", 0.6667, 0.1667, 0.4734], ["C", 0.8333, 0.5, 0.4734], ["C", 0.0, 0.8333, 0.4734], ["C", 0.0, 0.3333, 0.4734], ["Si", 0.1667, 0.6667, 0.4323], ["Si", 0.3333, 0.0, 0.4323], ["Si", 0.1667, 0.1667, 0.4323], ["Si", 0.3333, 0.5, 0.4323], ["Si", 0.5, 0.8333, 0.4323], ["Si", 0.5, 0.3333, 0.4323], ["Si", 0.6667, 0.6667, 0.4323], ["Si", 0.8333, 0.0, 0.4323], ["Si", 0.6667, 0.1667, 0.4323], ["Si", 0.8333, 0.5, 0.4323], ["Si", 0.0, 0.8333, 0.4323], ["Si", 0.0, 0.3333, 0.4323], ["C", 1.0, 0.5, 0.4187], ["C", 0.1667, 0.8333, 0.4187], ["C", 0.0, 0.0, 0.4187], ["C", 0.1667, 0.3333, 0.4187], ["C", 0.3333, 0.6667, 0.4187], ["C", 0.3333, 0.1667, 0.4187], ["C", 0.5, 0.5, 0.4187], ["C", 0.6667, 0.8333, 0.4187], ["C", 0.5, 1.0, 0.4187], ["C", 0.6667, 0.3333, 0.4187], ["C", 0.8333, 0.6667, 0.4187], ["C", 0.8333, 0.1667, 0.4187], ["Si", 1.0, 0.5, 0.3774], ["Si", 0.1667, 0.8333, 0.3774], ["Si", 0.0, 0.0, 0.3774], ["Si", 0.1667, 0.3333, 0.3774], ["Si", 0.3333, 0.6667, 0.3774], ["Si", 0.3333, 0.1667, 0.3774], ["Si", 0.5, 0.5, 0.3774], ["Si", 0.6667, 0.8333, 0.3774], ["Si", 0.5, 1.0, 0.3774], ["Si", 0.6667, 0.3333, 0.3774], ["Si", 0.8333, 0.6667, 0.3774], ["Si", 0.8333, 0.1667, 0.3774], ["C", 0.1667, 0.6667, 0.3637], ["C", 0.3333, 0.0, 0.3637], ["C", 0.1667, 0.1667, 0.3637], ["C", 0.3333, 0.5, 0.3637], ["C", 0.5, 0.8333, 0.3637], ["C", 0.5, 0.3333, 0.3637], ["C", 0.6667, 0.6667, 0.3637], ["C", 0.8333, 0.0, 0.3637], ["C", 0.6667, 0.1667, 0.3637], ["C", 0.8333, 0.5, 0.3637], ["C", 0.0, 0.8333, 0.3637], ["C", 0.0, 0.3333, 0.3637], ["H", 0.1667, 0.6667, 0.3404], ["H", 0.3333, 0.0, 0.3404], ["H", 0.1667, 0.1667, 0.3404], ["H", 0.3333, 0.5, 0.3404], ["H", 0.5, 0.8333, 0.3404], ["H", 0.5, 0.3333, 0.3404], ["H", 0.6667, 0.6667, 0.3404], ["H", 0.8333, 0.0, 0.3404], ["H", 0.6667, 0.1667, 0.3404], ["H", 0.8333, 0.5, 0.3404], ["H", 0.0, 0.8333, 0.3404], ["H", 0.0, 0.3333, 0.3404], ["Si", 0.9977, 0.4956, 0.0001], ["Si", 0.1671, 0.831, 0.9993], ["Si", 0.9985, 0.9931, 0.9977], ["Si", 0.1655, 0.3314, 0.0015], ["Si", 0.3328, 0.6627, 0.9997], ["Si", 0.3319, 0.1625, 0.9989], ["Si", 0.4956, 0.4946, 0.0006], ["Si", 0.6671, 0.8288, 0.001], ["Si", 0.4983, 0.9986, 0.0005], ["Si", 0.6661, 0.3306, 0.0001], ["Si", 0.8324, 0.6613, 0.0011], ["Si", 0.8354, 0.164, 0.998], ["C", 0.1671, 0.6642, 0.0128], ["C", 0.3324, 0.997, 0.0136], ["C", 0.1644, 0.1618, 0.0127], ["C", 0.3333, 0.4986, 0.0144], ["C", 0.5001, 0.8315, 0.0131], ["C", 0.4982, 0.33, 0.0132], ["C", 0.6654, 0.6616, 0.0136], ["C", 0.8338, 0.9969, 0.0126], ["C", 0.6671, 0.1635, 0.0127], ["C", 0.832, 0.4969, 0.0143], ["C", 0.9994, 0.8287, 0.0131], ["C", 0.9976, 0.3296, 0.0139], ["Si", 0.1668, 0.6663, 0.0544], ["Si", 0.333, 0.9995, 0.0547], ["Si", 0.1658, 0.1651, 0.0542], ["Si", 0.3333, 0.4999, 0.0551], ["Si", 0.4998, 0.8332, 0.0547], ["Si", 0.4993, 0.3326, 0.0545], ["Si", 0.6665, 0.6655, 0.055], ["Si", 0.834, 0.0001, 0.0542], ["Si", 0.6671, 0.1661, 0.0543], ["Si", 0.8331, 0.4995, 0.055], ["Si", 0.0001, 0.8326, 0.0545], ["Si", 0.9989, 0.3322, 0.0547], ["C", 0.1667, 0.5, 0.0684], ["C", 0.3333, 0.8333, 0.0684], ["C", 0.1667, 1.0, 0.0684], ["C", 0.3333, 0.3333, 0.0684], ["C", 0.5, 0.6667, 0.0684], ["C", 0.5, 0.1667, 0.0684], ["C", 0.6667, 0.5, 0.0684], ["C", 0.8333, 0.8333, 0.0684], ["C", 0.6667, 1.0, 0.0684], ["C", 0.8333, 0.3333, 0.0684], ["C", 0.0, 0.6667, 0.0684], ["C", 0.0, 0.1667, 0.0684], ["Si", 0.1667, 0.5, 0.1097], ["Si", 0.3333, 0.8333, 0.1097], ["Si", 0.1667, 1.0, 0.1097], ["Si", 0.3333, 0.3333, 0.1097], ["Si", 0.5, 0.6667, 0.1097], ["Si", 0.5, 0.1667, 0.1097], ["Si", 0.6667, 0.5, 0.1097], ["Si", 0.8333, 0.8333, 0.1097], ["Si", 0.6667, 1.0, 0.1097], ["Si", 0.8333, 0.3333, 0.1097], ["Si", 0.0, 0.6667, 0.1097], ["Si", 0.0, 0.1667, 0.1097], ["C", 0.1667, 0.6667, 0.1234], ["C", 0.3333, 0.0, 0.1234], ["C", 0.1667, 0.1667, 0.1234], ["C", 0.3333, 0.5, 0.1234], ["C", 0.5, 0.8333, 0.1234], ["C", 0.5, 0.3333, 0.1234], ["C", 0.6667, 0.6667, 0.1234], ["C", 0.8333, 0.0, 0.1234], ["C", 0.6667, 0.1667, 0.1234], ["C", 0.8333, 0.5, 0.1234], ["C", 0.0, 0.8333, 0.1234], ["C", 0.0, 0.3333, 0.1234], ["Si", 0.1667, 0.6667, 0.1645], ["Si", 0.3333, 0.0, 0.1645], ["Si", 0.1667, 0.1667, 0.1645], ["Si", 0.3333, 0.5, 0.1645], ["Si", 0.5, 0.8333, 0.1645], ["Si", 0.5, 0.3333, 0.1645], ["Si", 0.6667, 0.6667, 0.1645], ["Si", 0.8333, 0.0, 0.1645], ["Si", 0.6667, 0.1667, 0.1645], ["Si", 0.8333, 0.5, 0.1645], ["Si", 0.0, 0.8333, 0.1645], ["Si", 0.0, 0.3333, 0.1645], ["C", 1.0, 0.5, 0.1781], ["C", 0.1667, 0.8333, 0.1781], ["C", 0.0, 0.0, 0.1781], ["C", 0.1667, 0.3333, 0.1781], ["C", 0.3333, 0.6667, 0.1781], ["C", 0.3333, 0.1667, 0.1781], ["C", 0.5, 0.5, 0.1781], ["C", 0.6667, 0.8333, 0.1781], ["C", 0.5, 1.0, 0.1781], ["C", 0.6667, 0.3333, 0.1781], ["C", 0.8333, 0.6667, 0.1781], ["C", 0.8333, 0.1667, 0.1781], ["Si", 1.0, 0.5, 0.2193], ["Si", 0.1667, 0.8333, 0.2193], ["Si", 0.0, 0.0, 0.2193], ["Si", 0.1667, 0.3333, 0.2193], ["Si", 0.3333, 0.6667, 0.2193], ["Si", 0.3333, 0.1667, 0.2193], ["Si", 0.5, 0.5, 0.2193], ["Si", 0.6667, 0.8333, 0.2193], ["Si", 0.5, 1.0, 0.2193], ["Si", 0.6667, 0.3333, 0.2193], ["Si", 0.8333, 0.6667, 0.2193], ["Si", 0.8333, 0.1667, 0.2193], ["C", 0.1667, 0.6667, 0.233], ["C", 0.3333, 0.0, 0.233], ["C", 0.1667, 0.1667, 0.233], ["C", 0.3333, 0.5, 0.233], ["C", 0.5, 0.8333, 0.233], ["C", 0.5, 0.3333, 0.233], ["C", 0.6667, 0.6667, 0.233], ["C", 0.8333, 0.0, 0.233], ["C", 0.6667, 0.1667, 0.233], ["C", 0.8333, 0.5, 0.233], ["C", 0.0, 0.8333, 0.233], ["C", 0.0, 0.3333, 0.233], ["H", 0.1667, 0.6667, 0.2563], ["H", 0.3333, 0.0, 0.2563], ["H", 0.1667, 0.1667, 0.2563], ["H", 0.3333, 0.5, 0.2563], ["H", 0.5, 0.8333, 0.2563], ["H", 0.5, 0.3333, 0.2563], ["H", 0.6667, 0.6667, 0.2563], ["H", 0.8333, 0.0, 0.2563], ["H", 0.6667, 0.1667, 0.2563], ["H", 0.8333, 0.5, 0.2563], ["H", 0.0, 0.8333, 0.2563], ["H", 0.0, 0.3333, 0.2563], ["O", 0.5676, 0.3193, 0.7948], ["Sn", 0.3448, 0.0256, 0.9339], ["O", 0.168, 0.9652, 0.9109], ["O", 0.7651, 0.256, 0.8112], ["Sn", 0.8962, 0.1667, 0.9208], ["O", 0.9888, 0.495, 0.9652], ["O", 0.3358, 0.1569, 0.9638], ["Sn", 0.9621, 0.2782, 0.8166], ["O", 0.6624, 0.8324, 0.6323], ["O", 0.177, 0.8446, 0.6327], ["O", 0.5037, 0.3496, 0.6813], ["O", 0.8, 0.9825, 0.6829], ["Sn", 0.15, 0.549, 0.7622], ["O", 0.8815, 0.812, 0.8585], ["Sn", 0.3602, 0.7096, 0.8795], ["O", 0.8358, 0.527, 0.6919], ["O", 0.8396, 0.2436, 0.7522], ["Sn", 0.9066, 0.7595, 0.8199], ["O", 0.8697, 0.5708, 0.8071], ["O", 0.008, 0.5054, 0.6326], ["O", 0.8844, 0.3457, 0.9109], ["O", 0.3752, 0.3965, 0.9043], ["Sn", 0.5063, 0.3302, 0.8866], ["Sn", 0.7752, 0.8903, 0.8803], ["O", 0.7105, 0.723, 0.8064], ["O", 0.6661, 0.4802, 0.915], ["O", 0.2104, 0.536, 0.9041], ["Sn", 0.8493, 0.3502, 0.7144], ["O", 0.6745, 0.3523, 0.633], ["O", 0.4955, 0.8539, 0.6781], ["O", 0.3273, 0.5032, 0.6774], ["Sn", 0.297, 0.4717, 0.9372], ["O", 0.8382, 0.7396, 0.748], ["O", 0.4472, 0.5732, 0.7894], ["O", 0.9929, 0.8561, 0.6905], ["O", 0.4816, 0.0652, 0.7509], ["Sn", 0.4979, 0.1988, 0.7105], ["O", 0.9167, 0.0954, 0.8798], ["O", 0.0358, 0.9062, 0.792], ["O", 0.5279, 0.5133, 0.7388], ["O", 0.8297, 0.6756, 0.6337], ["Sn", 0.5248, 0.8507, 0.9397], ["O", 0.0401, 0.3565, 0.8565], ["O", 0.2157, 0.4347, 0.7417], ["O", 0.1443, 0.8801, 0.7361], ["O", 0.9752, 0.6349, 0.916], ["O", 0.6568, 0.8081, 0.9649], ["Sn", 0.5222, 0.6155, 0.8306], ["Sn", 0.1989, 0.333, 0.8758], ["O", 0.1571, 0.1804, 0.6821], ["Sn", 0.8549, 0.8615, 0.6603], ["O", 0.3327, 0.0062, 0.8084], ["Sn", 0.9171, 0.9815, 0.7702], ["Sn", 0.0212, 0.5259, 0.883], ["O", 0.1733, 0.351, 0.633], ["O", 0.5004, 0.505, 0.6331], ["O", 0.1682, 0.3437, 0.9667], ["O", 0.4976, 0.1733, 0.9099], ["Sn", 0.6888, 0.5004, 0.6607], ["O", 0.8219, 0.1636, 0.6325], ["Sn", 0.3785, 0.1999, 0.8211], ["Sn", 0.498, 0.6795, 0.6601], ["O", 0.8352, 0.4675, 0.865], ["Sn", 0.6626, 0.225, 0.7709], ["O", 0.1822, 0.6947, 0.8624], ["Sn", 0.6803, 0.0461, 0.6626], ["Sn", 0.0076, 0.8281, 0.9351], ["O", 0.3369, 0.1817, 0.632], ["Sn", 0.826, 0.4557, 0.9382], ["Sn", 0.2822, 0.9305, 0.7692], ["O", 0.2718, 0.2605, 0.7948], ["O", 0.667, 0.1842, 0.6909], ["O", 0.3311, 0.0249, 0.6903], ["O", 0.2944, 0.2306, 0.8582], ["O", 0.991, 0.5465, 0.7381], ["O", 0.8173, 0.796, 0.9152], ["O", 0.4864, 0.9882, 0.9636], ["O", 0.9941, 0.995, 0.632], ["O", 0.18, 0.6834, 0.6837], ["Sn", 0.7163, 0.4063, 0.8303], ["O", 0.5882, 0.4903, 0.8495], ["O", 0.4866, 0.4992, 0.9638], ["Sn", 0.3161, 0.8661, 0.6631], ["O", 0.3469, 0.6642, 0.9633], ["O", 0.6717, 0.6732, 0.6775], ["O", 0.6685, 0.3424, 0.7349], ["O", 0.4979, 0.6698, 0.9172], ["O", 0.8253, 0.6544, 0.9635], ["Sn", 0.1349, 0.4973, 0.663], ["O", 0.9911, 0.3487, 0.6886], ["O", 0.047, 0.0992, 0.7404], ["O", 0.3399, 0.536, 0.8543], ["O", 0.1112, 0.2676, 0.9155], ["O", 0.3368, 0.2046, 0.7339], ["O", 0.1707, 0.8417, 0.9632], ["O", 0.2831, 0.7497, 0.7712], ["O", 0.5735, 0.79, 0.8594], ["O", 0.3904, 0.8597, 0.9107], ["O", 0.0953, 0.4629, 0.8001], ["Sn", 0.151, 0.0488, 0.7112], ["O", 0.3359, 0.6735, 0.6327], ["Sn", 0.6521, 0.6359, 0.9372], ["Sn", 0.3176, 0.3163, 0.6587], ["Sn", 0.9536, 0.698, 0.7199], ["O", 0.9879, 0.9708, 0.9624], ["O", 0.9262, 0.0886, 0.8068], ["O", 0.7069, 0.894, 0.7616], ["O", 0.4997, 0.0043, 0.6341], ["Sn", 0.636, 0.6845, 0.763], ["O", 0.5403, 0.2335, 0.8505], ["Sn", 0.3463, 0.3749, 0.7589], ["O", 0.6681, 0.3339, 0.9649], ["O", 0.6995, 0.9762, 0.9141], ["O", 0.8347, 0.1596, 0.9624]]}, "definitions": "The barrier for holes is the channel's valence edge less the insulator's, and that for electrons is the insulator's conduction edge less the channel's. By our own rule, the glass's valence edge passes over one filled level for every 20 anions, which in oxides usually puts it 0.2 to 0.7 eV under the highest, and with nitrogen can put it further. Its conduction edge passes over up to as many empty levels that are spread over fewer than ten atoms.", "run_times": ["r²SCAN and HSE06 on the channel's crystal (8 atoms): 8 s on 16 vCPUs (Intel Xeon).", "melt, quench and vibrations of the glass with PET-MAD, 6 runs (111 atoms): 838 to 2,584 s each on 4 vCPUs (AMD EPYC, Intel Xeon).", "r²SCAN relaxation of the glass in the DFT code, 6 runs (111 atoms): 96 to 337 s each on 16 vCPUs (AMD EPYC).", "levels of the glass in the DFT code, once with HSE06 and twice with dielectric-dependent PBE0, 6 runs (111 atoms): 281 to 1,157 s each on 16 vCPUs (AMD EPYC, Intel Xeon).", "melt and quench of the insulator on the channel with PET-MAD, 10 runs (282 atoms): 877 to 2,039 s each on 16 vCPUs (AMD EPYC, Intel Xeon).", "r²SCAN relaxation of the stack in the DFT code, 10 runs (378 atoms): 220 to 1,164 s each on 16 vCPUs (AMD EPYC, Intel Xeon)."]}